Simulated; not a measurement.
{"formula": "Ce3Pd3Bi4", "space_group": "I-43d", "property": "relaxed structure and ground state", "method": {"name": "revPBE", "program": "dft", "in_general": "The crystal is relaxed with density functional theory in a plane-wave PAW code, using revPBE, a GGA functional, with spin. DFT starts from a learned potential's guess (PET-MAD or PET-OMat) where that lies near the starting structure, and from the starting structure too where the guess goes far. A few collinear magnetic orders are tried wherever a moment survives, and the relaxation keeps the starting symmetry unless such an order lowers it. All this is at 0 K, for perfectly ordered crystals, without zero-point energy, spin–orbit coupling, a Hubbard U or long-range dispersion forces.", "caveats": ["Spin–orbit coupling, which is left out, may narrow or close this gap. In our tests on 266 insulators with bismuth, pooled over methods from PBE and r²SCAN to hybrids and G₀W₀, it took 0.45 eV off the gap in the median, and up to 1.7."]}, "notes": ["Ce's 4f electrons are in the valence. Functionals often place such levels poorly, and we haven't tested revPBE on them."], "values": {"volume_Å3_per_atom": 26.04, "density_g_per_cm3": 10.05, "formation_energy_eV_per_atom": -0.787, "band_gap_eV": 0.13, "least_direct_gap_eV": 0.17, "magnetic_order": "antiferromagnetic", "net_spin_moment_μB_per_formula_unit": 0.0, "largest_atomic_spin_moment_μB": 0.49}, "structure": {"cell": {"a": 10.136}, "sites": [["Ce", "12a", 0.375, 0, 0.25], ["Pd", "12b", 0.875, 0, 0.25], ["Bi", "16c", 0.086, 0.086, 0.086]], "relaxed_in": "revPBE", "starting_structure": "a calculated one from the Materials Project", "before_relaxation": {"space_group": "I-43d", "cell": {"a": 10.017}, "sites": [["Ce", "12a", 0.375, 0, 0.25], ["Pd", "12b", 0.875, 0, 0.25], ["Bi", "16c", 0.0849, 0.0849, 0.0849]]}}, "notes_on_the_results": {"notes": ["Relaxed Ce₃Pd₃Bi₄: space group I-43d, 20 atoms in the primitive cell, 26.04 Å³ per atom, 10.05 g/cm³", "Neighbours: Ce has 4 Pd at 3.10 Å and 8 Bi (4 at 3.48 and 4 at 3.54 Å). Pd has 4 Bi at 2.85 Å and 4 Ce at 3.10 Å. Bi has 3 Pd at 2.85 Å and 6 Ce (3 at 3.48 and 3 at 3.54 Å). The shortest Bi–Bi distance is 3.75 Å.", "Formation energy: −0.787 eV per atom, from fcc Ce (space group Fm-3m), fcc Pd (space group Fm-3m, ferromagnetic in revPBE, unlike the real metal) and rhombohedral Bi (space group R-3m).", "Magnetism: antiferromagnetic, with no net moment. Spins are opposed in half of the Ce–Ce pairs at 4.74 Å and in all at 5.67 Å. The spins form alternating (111) layers, 1.5 Å apart. The moments within atomic spheres, whose radii are about 0.4 of each atom's shortest bond and so grow with it, are Ce ±0.49 μB.", "This is the lowest state found from ten collinear starts. On the structure relaxed from parallel spins, rougher runs with fewer k-points give the states these energies in meV per Ce, by the share of Ce–Ce pairs that are opposed: 2/3 at 4.74 Å and 1/3 at 5.67 Å, −4.8; this order (half at 4.74 Å and all at 5.67 Å), −4.5; 2/3 at 4.74 Å and half at 5.67 Å, −4.0; 2/3 at 4.74 Å and none at 5.67 Å, −3.4; no moments, 0. With the full k-points, and relaxed only where that promised a gain, this state lies 4.0 meV per Ce below the state without moments. Relaxing this order promised next to no gain, so its structure is the one to which the parallel start relaxed. The order that is lowest in the list ends 2.8 meV per Ce above this one. The list leaves out further states, from −3.2 up.", "Band gap (revPBE): 0.13 eV, indirect, from a point near k = (0.94, 0.06, 0.06) to a point near k = (0.5, 0.5, 0.44). The least direct gap is 0.17 eV, at a point near k = (0.81, 0.19, 0.19). Spin–orbit coupling, which is left out, may narrow or close this gap. In our tests on 266 insulators with bismuth, pooled over methods from PBE and r²SCAN to hybrids and G₀W₀, it took 0.45 eV off the gap in the median, and up to 1.7. Here k is in the reciprocal axes of the conventional cell."]}, "run_times": {"this_calculation": ["revPBE single point, 14 runs (20 atoms): from 21 s (5×5×5 k-mesh) to 7.4 min (3×3×3 k-mesh, spin-polarised, light settings) on 4 vCPUs, summing to 36 min.", "revPBE single point, 10 runs (spin-polarised): from 2.0 min (20 atoms, 5×5×5 k-mesh) to 16 min (20 atoms, 6×6×6 k-mesh) on 16 vCPUs, summing to 69 min.", "revPBE single point, 2 runs (20 atoms, spin-polarised): 14 min (5×5×5 k-mesh) and 19 min (6×6×6 k-mesh) on 32 vCPUs.", "revPBE relaxation, 2 runs (20 atoms, 32 k-points): 32 s (2 steps) and 75 s (5 steps) on 4 vCPUs (AMD EPYC).", "revPBE single point with band energies, 3 runs (20 atoms, 5×5×5 k-mesh, spin-polarised): from 3.2 min to 4.3 min (both of those: bands at 42 k-points) on 16 vCPUs (AMD EPYC), summing to 12 min.", "Together these used 42 vCPU-hours."]}}